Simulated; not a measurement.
{"formula": "Nb3Br8", "space_group": "R-3m", "property": "relaxed structure and ground state", "method": {"name": "r²SCAN+D4", "program": "dft", "in_general": "The crystal is relaxed with density functional theory in a plane-wave PAW code, using r²SCAN+D4, with spin. That is r²SCAN, a meta-GGA functional, with the D4 correction for dispersion forces. DFT starts from a learned potential's guess (PET-MAD or PET-OMat) where that lies near the starting structure, and from the starting structure too where the guess goes far. A few collinear magnetic orders are tried wherever a moment survives, and the relaxation keeps the starting symmetry unless such an order lowers it. All this is at 0 K, for perfectly ordered crystals, without zero-point energy, spin–orbit coupling or a Hubbard U. D4 adds an attraction between pairs of atoms, whose strength goes by their elements, their numbers of neighbours and their estimated charges, and a term for triples. For many elements the pairs' strength can change abruptly with the number of neighbours, which put steps of up to 40 meV per atom in the energies of their measured crystals as we scaled the cells. Such steps turned up with Be, Na, Mg, K, Ca, Cr, Mn, Fe, Co, Ni, Rb, Sr, Tc, Ru, Pd, In, Sn, Cs, Ba, Eu, Re, Os, Tl and Pb, though seldom with some of them. Smaller ones, of up to about 7 meV per atom, also turned up with some of the other elements, most often Mo and W."}, "structure": {"cell": {"a": 7.107, "c": 39.662}, "sites": [["Nb", "18h", 0.1342, 0.8658, 0.4154], ["Br", "6c", 0, 0, 0.2156], ["Br", "6c", 0, 0, 0.3655], ["Br", "18h", 0.164, 0.836, 0.954], ["Br", "18h", 0.1661, 0.8339, 0.5404]], "relaxed_in": "r²SCAN+D4", "starting_structure": "a measured one from the Crystallography Open Database", "before_relaxation": {"space_group": "R-3m", "cell": {"a": 7.08, "c": 38.975}, "sites": [["Nb", "18h", 0.1357, 0.8643, 0.4159], ["Br", "6c", 0, 0, 0.2152], ["Br", "6c", 0, 0, 0.3648], ["Br", "18h", 0.163, 0.837, 0.9545], ["Br", "18h", 0.1663, 0.8337, 0.5398]]}}, "values": {"volume_Å3_per_atom": 26.28, "density_g_per_cm3": 5.27, "formation_energy_eV_per_atom": -1.13, "band_gap_eV": 0.59, "least_direct_gap_eV": 0.65, "magnetic_order": "antiferromagnetic", "net_spin_moment_μB_per_formula_unit": 0.0, "largest_atomic_spin_moment_μB": 0.17}, "measured": ["Measured at an unlisted temperature: a = 7.080 Å and c = 38.975 Å (Journal of the Less-Common Metals 11, 31, 1966; COD 1539108). The relaxed volume is 2.5% larger. In the measured cell, the relaxed fractional coordinates put every atom within 0.03 Å of its measured place."], "notes_on_the_results": {"notes": ["Relaxed Nb₃Br₈: space group R-3m, 22 atoms in the primitive cell, 26.28 Å³ per atom, 5.27 g/cm³", "Neighbours: Nb has 6 Br at 2.57 to 2.83 Å and 2 Nb at 2.86 Å [NbBr₆ octahedron, uneven bonds, angles 79 to 112°]. Br1 has 3 Nb at 2.83 Å. Br2 has 3 Nb at 2.58 Å. Br3 has 2 Nb at 2.70 Å (104° apart). Br4 has 2 Nb at 2.57 Å (68° apart).", "The strongest bonds, judged by their lengths, form layers, and the shortest contact between those is Br–Br at 3.73 Å.", "Formation energy: −1.130 eV per atom, from bcc Nb (space group Im-3m) and solid Br₂ (space group Cmce).", "Magnetism: antiferromagnetic, with no net moment. Spins are parallel out to 6.19 Å, and opposed in all of the Nb–Nb pairs at 6.56 Å and in all at 6.91 Å. The spins form alternating (001) layers, 6.5 to 6.7 Å apart. The moments within atomic spheres, whose radii are about 0.4 of each atom's shortest bond and so grow with it, are Nb ±0.17 μB.", "This is the lowest state found from 17 collinear starts. On the structure relaxed from parallel spins, rougher runs with fewer k-points give the states these energies in meV per Nb, by the share of Nb–Nb pairs that are opposed: this order (none at 4.24 Å, all at 6.56 Å and all at 7.00 Å), −9.3; none at 4.24 Å, none at 6.56 Å and all at 7.00 Å, −9.0; 2/3 at 4.24 Å, 1/3 at 6.56 Å and all at 7.00 Å, −8.1; 2/3 at 4.24 Å, 2/3 at 6.56 Å and all at 7.00 Å, −8.1; parallel, 0. With each relaxed and with the full k-points, this state lies 10.0 meV per Nb below parallel spins. The list leaves out further states, from −0.4 up.", "Band gap (r²SCAN+D4): 0.59 eV, indirect, from the zone-boundary point k = (0, 0, 1.5) to the zone-boundary point k = (0.5, 0, 0.5). The least direct gap is 0.65 eV, at the zone-boundary point k = (0, 0, 1.5). Here k is in the reciprocal axes of the conventional cell."]}, "run_times": {"this_calculation": ["r²SCAN+D4 single point, 6 runs (22 atoms): from 10 s (25 k-points, light settings) to 17 s (25 k-points, spin-polarised, light settings) on 4 vCPUs (AMD EPYC), summing to 83 s.", "r²SCAN+D4 single point, 15 runs (spin-polarised): from 7 s (44 atoms, 16 k-points, light settings) to 20 s (22 atoms, 25 k-points, light settings) on 16 vCPUs, summing to 3.1 min.", "r²SCAN+D4 relaxation, 3 runs (22 atoms, spin-polarised): from 16 s (81 k-points, 2 steps) to 34 s (32 k-points, 6 steps) on 16 vCPUs, summing to 74 s.", "r²SCAN+D4 single point with band energies, 2 runs (22 atoms, 81 k-points, spin-polarised): 46 s (bands at 39 k-points) and 2.0 min (bands at 48 k-points) on 16 vCPUs.", "Together these used 2.0 vCPU-hours."]}}